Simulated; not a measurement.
{"formula": "Ti5RhIr6", "space_group": "Immm", "property": "optical response and colour of a metal", "method": {"name": "r²SCAN", "program": "dft", "known_error": "In our tests on 21 metals, its reflectance near 633 nm missed the measured one by 4 percentage points in the median, but by 19 to 28 in copper, TiN and AuAl₂, and in an earlier test by 38 in VN."}, "notes": ["The spectrum is that of independent particles, without local fields or spin–orbit coupling. The free electrons' damping isn't calculated, but taken as 0.1 eV. The transitions between bands are smeared by 0.1 eV, and their lifetimes, which would smooth peaks and dips, are left out.", "A reflectance is a flat surface's at normal incidence, and the colour is that of its mirror reflection in daylight. They and ε are means over polarisations. The film is free-standing and has that mean ε, and the sunlight is AM1.5G. The sphere is far smaller than the wavelength, and a value for a range is a mean over photon energy.", "The lowest plasmon is taken as the first energy at which ε₁ rises through zero with an ε₂ under 2, or under 5 if that zero is sharp. The strongest peak of energy loss can lie far higher. Over 8 eV ε₁ often grazes zero, so the plasmon can be many eV wide, and another zero could have counted. Its energy hasn't been tested against measurement."], "values": {"unscreened_plasma_energy_of_free_electrons_eV": 2.74, "least_unscreened_plasma_energy_over_polarisations_eV": 2.15, "polarisation_of_plasmon_and_onset": "along a", "lowest_plasmon_eV": 13.15, "interband_onset_eV": null, "reflectance_percent": {"450 nm": 58, "550 nm": 56, "633 nm": 57, "650 nm": 57}, "permittivity_at_633_nm": {"ε1": 15, "ε2": 31}, "interband_ε2": {"0.5 eV": 63, "0.75 eV": 42, "1 eV": 30, "1.25 eV": 33, "1.5 eV": 34, "2 eV": 31, "3 eV": 30, "5 eV": 13}, "colour_CIELAB": {"L*": 80, "a*": 1, "b*": -1, "C*": 2}, "sunlight_absorbed_by_an_opaque_piece_percent": 42, "daylight_through_a_10_nm_film_percent": 13, "width_of_hyperbolic_range_eV": 0.0, "absorption_of_a_small_sphere_in_water_um2_per_um3": {"400 to 700 nm": 7.2, "700 to 1350 nm": 3.0}, "mean_interband_ε2_from_800_to_2500_nm": 38}, "structure": {"cell": {"a": 4.097, "b": 7.024, "c": 12.259}, "sites": [["Ti", "2a", 0, 0, 0], ["Ti", "4i", 0, 0, 0.3601], ["Ti", "4j", 0.5, 0, 0.1841], ["Rh", "2d", 0.5, 0, 0.5], ["Ir", "4h", 0, 0.2816, 0.5], ["Ir", "8l", 0, 0.2318, 0.1684]], "relaxed_in": "r²SCAN", "starting_structure": "a guess, made by putting other elements into another crystal's structure, and relaxing or resizing it with learned potentials"}, "ground_state": {"method": "r²SCAN", "program": "dft", "energy_above_hull_meV_per_atom": 12, "magnetic_order": "none"}, "notes_on_the_results": {"notes": ["The free electrons' plasma energy is 2.74 eV (3.2 along a, 2.8 along b and 2.2 along c). The plasmon is given for light polarised along a, where the crystal conducts best. That polarisation's ε₁ first rises through zero at 0.67 eV, but with an ε₂ of 39 that is too damped to count as a plasmon. The lowest zero that is sharp, or has little loss, is the plasmon at 13.15 eV.", "For light polarised along a, the ε₂ of the transitions between bands is already over 1 at 0.3 eV, the lowest energy that is looked at, so no onset is given. A clear window, in which it stays under 1 just above the plasmon, is looked for only where the plasmon lies under 5 eV.", "The absorption of a small sphere of it in water has no strong, clear peak between 0.5 and 5 eV, but rises to 37 μm² per μm³ by 5 eV. The sphere's plasmon needs ε₁ near −3.5 and a small ε₂.", "From 2.88 eV to 3.43 eV, ε₁ is negative for one polarisation and positive for another, and that is the widest of several such stretches. But to count as hyperbolic it has to be larger in size than ε₂ in both, and no such range is 0.05 eV wide. Within that stretch it comes nearest at 3.12 eV, where ε is −3.1 + 29i along a, 7.7 + 30i along b and 3.4 + 29i along c."]}, "run_times": {"this_property": ["r²SCAN single point with independent-particle optics (12 atoms, 324 k-points, 162-point k-mesh for the optics, 207 bands, k·p interpolation between the k-points): 2.7 min on 4 vCPUs (AMD EPYC)."]}}